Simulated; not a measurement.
{"formula": "Ca3Zn", "space_group": "Cmcm", "property": "surface energy and work function", "of": {"face": "(0 0 1)", "termination": "Ca, with CaZn at 1.89 Å beneath it as cut"}, "method": {"name": "r²SCAN on a slab", "program": "dft", "known_error": "In our r²SCAN tests on four faces of Fe and Ni, work functions were 0.25 to 1.0 eV too low, and Fe's mean surface energy matched measurement; other magnets' are untested."}, "notes": ["The slab was started in the crystal's magnetic order, and no other was tried at the face.", "The surface stress is rough: in our test on one face of a metal, it went from 0.8 to 1.9 N/m with the mesh and the thickness.", "The cut breaks 25.9 Ca–Ca (3.70 to 4.02 Å) and 7.4 Ca–Zn (3.45 Å) bonds per nm², for the two new faces together.", "The slab is bare and stoichiometric. A learned potential (PET-OMat) chose its cut and starting positions, from which r²SCAN relaxed it. A reconstruction may have been missed, and no other thickness was tried."], "caution": "The crystal's structure or ground state is in some doubt; see the notes after the results.", "structure": {"cell": {"a": 4.094, "b": 13.228, "c": 10.137}, "sites": [["Ca", "4c", 0, 0.0719, 0.25], ["Ca", "8f", 0, 0.3558, 0.0632], ["Zn", "4c", 0, 0.7459, 0.25]], "relaxed_in": "r²SCAN", "starting_structure": "a calculated one from the Materials Project", "slab": {"atoms": 16, "thickness_A": 20.3, "surface_cell": {"a": 4.09, "b": 6.92, "gamma": 72.8}}}, "values": {"surface_energy_J_per_m2": 0.54, "work_function_eV": 2.69, "tensile_surface_stress_averaged_over_directions_N_per_m": 0.5, "outer_atoms_move_out_from_slab_middle_A": {"Ca": -0.18}}, "ground_state": {"method": "r²SCAN", "program": "dft", "energy_above_hull_meV_per_atom": 1, "magnetic_order": "ferromagnetic", "kind_of_order_is_decided_in_this_method": false}, "notes_on_the_results": {"notes": ["The remaining notes are on the crystal's structure and ground state.", "The magnetic order is undecided, since a rougher run with opposed spins, which are slight within the atomic spheres, ended near or below parallel spins and wasn't followed up. DFT often gives a metal weak moments that the real one lacks, so this one's may not be real."]}, "run_times": {"this_property": ["The learned potential PET-OMat, first guess at the structure, which DFT may not use (8 atoms): 8 s on 4 vCPUs (Intel Xeon).", "The learned potential PET-OMat, screening and relaxations of candidate slabs, 3 runs (at most 96 atoms): from 28 s (1 face) to 3.0 min (13 faces) on 16 vCPUs, summing to 4.0 min.", "r²SCAN relaxation in a fixed cell (16 atoms, 36 k-points, spin-polarised, cell with vacuum, 4 steps): 6.2 min on 4 vCPUs (Intel Xeon Platinum 8488C).", "r²SCAN relaxation in a fixed cell, 3 runs (spin-polarised, cell with vacuum): from 87 s (16 atoms, 81 k-points, 4 steps) to 15 min (40 atoms, 12 k-points, 12 steps) on 16 vCPUs, summing to 24 min.", "r²SCAN single point, 4 runs (spin-polarised): from 3.9 min (8 atoms, 840 k-points) to 32 min (16 atoms, 112 k-points, cell with vacuum) on 4 vCPUs, summing to 45 min.", "r²SCAN single point, 3 runs (spin-polarised): from 7.0 min (40 atoms, 30 k-points, cell with vacuum) to 19 min (8 atoms, 960 k-points) on 16 vCPUs, summing to 35 min.", "Together these used 20 vCPU-hours.", "These runs were for 4 cuts of its faces together."]}}